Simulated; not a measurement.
{"formula": "Rb3Ca(PO4)2", "space_group": "C2/m", "property": "effective masses", "method": {"name": "r²SCAN without spin–orbit coupling or phonons, as the bare bands' conductivity masses, averaged over each edge's carriers at 300 K", "program": "The DFT code and BoltzTraP2 26.3.1", "known_error": "We have no test on magnets or on bands as narrow as its holes', whose masses depend strongly on the functional, and whose real carriers often hop as small polarons."}, "notes": ["A carrier's mass is the harmonic mean over directions.", "The distance to the next band is the least at one k-point, among the states within 0.1 eV of the edge.", "A density-of-states mass is that of one band with both spins which would hold as many carriers.", "The moments are held in their order, which a real crystal may have lost at 300 K. Another order, even of nearly the same energy, can halve or double a heavy mass.", "Coordinates of k are in the reciprocal axes of the conventional cell.", "The remaining notes are on the crystal's structure and ground state.", "By the formula's charges, its anions' p bands have holes, which r²SCAN tends to spread too far. A real crystal would probably trap those, on single anions or between two, and so have a wider gap.", "r²SCAN can choose the wrong magnetic order, or give one to a crystal that really has none."], "caution": "Some of these results are doubtful; see the notes after them.", "structure": {"cell": {"a": 10.16, "b": 5.801, "c": 7.691, "beta": 95.05}, "sites": [["Rb", "2a", 0, 0, 0], ["Rb", "4i", 0.3264, 0, 0.2947], ["Ca", "2c", 0, 0, 0.5], ["P", "4i", 0.3472, 0, 0.74], ["O", "4i", 0.1966, 0, 0.6899], ["O", "4i", 0.3642, 0, 0.9424], ["O", "8j", 0.0895, 0.2823, 0.3308]], "relaxed_in": "r²SCAN", "starting_structure": "a calculated one from the Alexandria database"}, "values": {"electron_mass_mₑ": 1.3, "electron_masses_by_direction_mₑ": {"at 11° from [101]": 0.52, "along b": 5.4, "at 5° from [10−1]": 6.1}, "electron_density_of_states_mass_mₑ": 1.4, "effective_density_of_conduction_states_at_300_K_per_cm3": 4e+19, "conduction_bottom_at": "zone-boundary point k = (1, 0, −0.5)", "distance_to_the_next_conduction_band_of_its_spin_eV": "over 5", "distance_to_the_conduction_bottom_of_the_other_spin_eV": "over 5", "hole_mass_mₑ": 4.3, "hole_masses_by_direction_mₑ": {"at 23° from [101]": 1.6, "along b": 14, "at 7° from [10−1]": 33}, "hole_density_of_states_mass_mₑ": 7.4, "effective_density_of_valence_states_at_300_K_per_cm3": 5.1e+20, "valence_top_at": "Γ", "distance_to_the_next_valence_band_of_its_spin_eV": 0.02, "distance_to_the_valence_top_of_the_other_spin_eV": 0.22}, "ground_state": {"method": "r²SCAN", "program": "dft", "energy_above_hull_meV_per_atom": 30, "magnetic_order": "ferromagnetic", "kind_of_order_is_decided_in_this_method": false}, "notes_on_the_results": {"notes": ["Electrons, whose edge lies at the zone-boundary point k = (1, 0, −0.5): 0.52 mₑ at 11° from [101], 5.40 along b and 6.12 at 5° from [10−1], with a harmonic mean of 1.31. Their density-of-states mass, that of one band with both spins which would hold as many carriers as all their valleys do, is 1.36 mₑ. At the edge's own wavevector, the next band of its spin lies 7.34 eV higher. Among the states within 0.1 eV of the edge, that vertical distance falls to about 6.39 eV. The other spin's edge lies about 5.53 eV higher.", "HSE06 puts the valence top at zone-boundary point k = (1, 0, −0.5), so the holes' masses may differ from these.", "The gap of these bands, 0.22 eV, is well under HSE06's, 0.70, so their edges may be other states than the real ones, or have other shapes.", "The remaining notes are on the crystal's structure and ground state.", "The crystal's relaxation began in space group P-3m1 with 14 atoms in the primitive cell, and didn't keep that symmetry.", "The magnetic order is undecided, since the lowest states are too close to rank with confidence.", "The gap depends on the order: in r²SCAN and on the same k-points, another state, with opposed spins and no net moment, has a gap that is 0.12 eV wider."]}, "run_times": {"this_property": ["r²SCAN single point with band energies, 6 runs (14 atoms, 180 k-points, spin-polarised): from 9 s (bands at 1 k-point) to 57 s (bands at 295 k-points) on 16 vCPUs (Intel Xeon), summing to 3.5 min.", "BoltzTraP2, band interpolation and Boltzmann transport (14 atoms, 10 bands, 583 irreducible k-points): 8 s on 4 vCPUs (AMD EPYC).", "Together these used 56 vCPU-minutes."]}}